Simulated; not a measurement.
{"series": "The cleavage of fcc Au", "what_changes": "the plane", "about": "These values are gathered from the members' own records, and the series may have further members that aren't given here. A pair of members is compared in the methods that have both. The methods disagree on it if two put it in opposite orders, each by more than any stated margin, and it's otherwise too close to tell if one is within that margin. Signs are counted likewise. A percentage is null where the mean size is within the margin. Agreement between methods doesn't show that they're right.", "quantities": [{"quantity": "the lowest relaxed work of separation, in J/m²", "methods_and_checks": ["The work of separation is the energy to part the crystal at a cut, per unit area, and so is the sum of the two new faces' energies. The rigid one moves the two sides apart with no atom relaxed, and the traction is its slope with the opening. r²SCAN relaxed a member in VASP 6.6.1 (a patched build), and any other functional is a single point on its structures, strained to its own lattice but for HSE06 and r²SCAN+rVV10. The main method missed its check against published measurements, most of them taken from abstracts or at second hand: Griffith's toughness was off by 64% (1.3 MPa√m) at the median of 12 measured planes of metallic crystals, and too low in 9, as plastic flow adds to the real one, and the order was right in 60% of the pairs whose measurements differ by over 30%. The plane of lowest toughness was one that is seen to cleave most readily in 36 of 47 crystals."], "members": [{"member": "(1 1 1)", "r2SCAN": 1.752, "PBEsol": 1.98, "RPBE": 1.045, "r2SCAN+rVV10": 2.4}, {"member": "(1 0 0)", "r2SCAN": 2.1, "PBEsol": 2.37, "RPBE": 1.327, "r2SCAN+rVV10": 2.75}, {"member": "(1 1 0)", "r2SCAN": 2.01, "PBEsol": 2.32, "RPBE": 1.21, "r2SCAN+rVV10": 2.7}], "agreement": {"margin": 0.03, "all methods": {"on_each_member's_sign": {"agree": 3, "disagree": 0}, "on_each_pair's_order": {"agree": 3, "disagree": 0}}, "PBEsol against r2SCAN": {"on_each_member's_sign": {"agree": 3, "disagree": 0}, "on_each_pair's_order": {"agree": 3, "disagree": 0}, "mean_difference": 0.269, "mean_absolute_difference_as_percent_of_the_mean_size": 13.8, "mean_absolute_difference_in_changes_between_members_as_percent_of_their_mean_size": 23.6}, "RPBE against r2SCAN": {"on_each_member's_sign": {"agree": 3, "disagree": 0}, "on_each_pair's_order": {"agree": 3, "disagree": 0}, "mean_difference": -0.76, "mean_absolute_difference_as_percent_of_the_mean_size": 38.9, "mean_absolute_difference_in_changes_between_members_as_percent_of_their_mean_size": 26.7}, "r2SCAN+rVV10 against r2SCAN": {"on_each_member's_sign": {"agree": 3, "disagree": 0}, "on_each_pair's_order": {"agree": 3, "disagree": 0}, "mean_difference": 0.663, "mean_absolute_difference_as_percent_of_the_mean_size": 33.9, "mean_absolute_difference_in_changes_between_members_as_percent_of_their_mean_size": 12.1}}}, {"quantity": "the rigid work of separation, in J/m²", "methods_and_checks": ["The work of separation is the energy to part the crystal at a cut, per unit area, and so is the sum of the two new faces' energies. The rigid one moves the two sides apart with no atom relaxed, and the traction is its slope with the opening. r²SCAN relaxed a member in VASP 6.6.1 (a patched build), and any other functional is a single point on its structures, strained to its own lattice but for HSE06 and r²SCAN+rVV10. The main method missed its check against published measurements, most of them taken from abstracts or at second hand: Griffith's toughness was off by 64% (1.3 MPa√m) at the median of 12 measured planes of metallic crystals, and too low in 9, as plastic flow adds to the real one, and the order was right in 60% of the pairs whose measurements differ by over 30%. The plane of lowest toughness was one that is seen to cleave most readily in 36 of 47 crystals."], "members": [{"member": "(1 1 1)", "r2SCAN": 1.76, "PBEsol": 1.985, "RPBE": 1.053, "r2SCAN+rVV10": 2.41}, {"member": "(1 0 0)", "r2SCAN": 2.11, "PBEsol": 2.38, "RPBE": 1.332, "r2SCAN+rVV10": 2.78}, {"member": "(1 1 0)", "r2SCAN": 2.31, "PBEsol": 2.61, "RPBE": 1.457, "r2SCAN+rVV10": 3.0}], "agreement": {"margin": 0.03, "all methods": {"on_each_member's_sign": {"agree": 3, "disagree": 0}, "on_each_pair's_order": {"agree": 3, "disagree": 0}}, "PBEsol against r2SCAN": {"on_each_member's_sign": {"agree": 3, "disagree": 0}, "on_each_pair's_order": {"agree": 3, "disagree": 0}, "mean_difference": 0.265, "mean_absolute_difference_as_percent_of_the_mean_size": 12.9, "mean_absolute_difference_in_changes_between_members_as_percent_of_their_mean_size": 13.6}, "RPBE against r2SCAN": {"on_each_member's_sign": {"agree": 3, "disagree": 0}, "on_each_pair's_order": {"agree": 3, "disagree": 0}, "mean_difference": -0.779, "mean_absolute_difference_as_percent_of_the_mean_size": 37.8, "mean_absolute_difference_in_changes_between_members_as_percent_of_their_mean_size": 26.5}, "r2SCAN+rVV10 against r2SCAN": {"on_each_member's_sign": {"agree": 3, "disagree": 0}, "on_each_pair's_order": {"agree": 3, "disagree": 0}, "mean_difference": 0.67, "mean_absolute_difference_as_percent_of_the_mean_size": 32.5, "mean_absolute_difference_in_changes_between_members_as_percent_of_their_mean_size": 7.3}}}, {"quantity": "the peak of the rigid traction, in GPa", "methods_and_checks": ["The work of separation is the energy to part the crystal at a cut, per unit area, and so is the sum of the two new faces' energies. The rigid one moves the two sides apart with no atom relaxed, and the traction is its slope with the opening. r²SCAN relaxed a member in VASP 6.6.1 (a patched build), and any other functional is a single point on its structures, strained to its own lattice but for HSE06 and r²SCAN+rVV10. The main method missed its check against published measurements, most of them taken from abstracts or at second hand: Griffith's toughness was off by 64% (1.3 MPa√m) at the median of 12 measured planes of metallic crystals, and too low in 9, as plastic flow adds to the real one, and the order was right in 60% of the pairs whose measurements differ by over 30%. The plane of lowest toughness was one that is seen to cleave most readily in 36 of 47 crystals."], "members": [{"member": "(1 1 1)", "r2SCAN": 12.9, "PBEsol": 15.5, "RPBE": 9.6, "r2SCAN+rVV10": 15.1}, {"member": "(1 0 0)", "r2SCAN": 14.7, "PBEsol": 17.6, "RPBE": 11.2, "r2SCAN+rVV10": 16.9}, {"member": "(1 1 0)", "r2SCAN": 13.8, "PBEsol": 16.4, "RPBE": 10.3, "r2SCAN+rVV10": 15.9}], "agreement": {"margin": 0.3, "all methods": {"on_each_member's_sign": {"agree": 3, "disagree": 0}, "on_each_pair's_order": {"agree": 3, "disagree": 0}}, "PBEsol against r2SCAN": {"on_each_member's_sign": {"agree": 3, "disagree": 0}, "on_each_pair's_order": {"agree": 3, "disagree": 0}, "mean_difference": 2.7, "mean_absolute_difference_as_percent_of_the_mean_size": 19.6, "mean_absolute_difference_in_changes_between_members_as_percent_of_their_mean_size": 16.7}, "RPBE against r2SCAN": {"on_each_member's_sign": {"agree": 3, "disagree": 0}, "on_each_pair's_order": {"agree": 3, "disagree": 0}, "mean_difference": -3.43, "mean_absolute_difference_as_percent_of_the_mean_size": 24.9, "mean_absolute_difference_in_changes_between_members_as_percent_of_their_mean_size": 11.1}, "r2SCAN+rVV10 against r2SCAN": {"on_each_member's_sign": {"agree": 3, "disagree": 0}, "on_each_pair's_order": {"agree": 3, "disagree": 0}, "mean_difference": 2.17, "mean_absolute_difference_as_percent_of_the_mean_size": 15.7, "mean_absolute_difference_in_changes_between_members_as_percent_of_their_mean_size": 5.6}}}, {"quantity": "Griffith's toughness at its least, in MPa√m", "methods_and_checks": ["The work of separation is the energy to part the crystal at a cut, per unit area, and so is the sum of the two new faces' energies. The rigid one moves the two sides apart with no atom relaxed, and the traction is its slope with the opening. r²SCAN relaxed a member in VASP 6.6.1 (a patched build), and any other functional is a single point on its structures, strained to its own lattice but for HSE06 and r²SCAN+rVV10. The main method missed its check against published measurements, most of them taken from abstracts or at second hand: Griffith's toughness was off by 64% (1.3 MPa√m) at the median of 12 measured planes of metallic crystals, and too low in 9, as plastic flow adds to the real one, and the order was right in 60% of the pairs whose measurements differ by over 30%. The plane of lowest toughness was one that is seen to cleave most readily in 36 of 47 crystals."], "members": [{"member": "(1 1 1)", "r2SCAN": 0.328}, {"member": "(1 0 0)", "r2SCAN": 0.342}, {"member": "(1 1 0)", "r2SCAN": 0.334}]}]}